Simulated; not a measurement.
{"series": "The ions of PdFₙ, in the gas", "what_changes": "the number of F ligands, n", "about": "These values are gathered from the members' own records, and the series may have further members that aren't given here. A pair of members is compared in the methods that have both. The methods disagree on it if two put it in opposite orders, each by more than any stated margin, and it's otherwise too close to tell if one is within that margin. Signs are counted likewise. A percentage is null where the mean size is within the margin. Agreement between methods doesn't show that they're right.", "quantities": [{"quantity": "the vertical ionisation energy, in eV", "methods_and_checks": ["Single points in PySCF, in a triple-zeta basis with diffuse functions (quadruple zeta for CCSD(T)), on ωB97X-D3(BJ) structures, with a shared spin–orbit shift and, unless the value is vertical, zero-point energy. A member may never have been made. The check that follows covers only the members that are marked as within it. On 24 measured vertical ionisation energies of transition metals' compounds (d⁰ and d¹⁰ halides and oxides, metallocenes and two carbonyls), ωB97M-V is off by a mean of 0.22 eV (2.3%), which passes the limit of 5% that was set beforehand, as do its trends."], "members": [{"member": "PdF2", "note": "The singlet of PdF2 lies too close to its triplet to be sure of its spin.", "ωB97M-V": 11.85, "PBE0-D3(BJ)": 11.59, "r²SCAN-D4": 11.16, "B2GP-PLYP-D3(BJ)": 11.56, "CCSD(T)": 11.74}, {"member": "PdF3", "note": "The double hybrid lies 0.85 eV outside the other functionals' range for this value. Either side may be wrong, as where one determinant describes a species badly. In the reference determinant of CCSD(T), PdF3⁺ at the neutral's structure is a mixture of spins (⟨S²⟩ is 2.34, against 2.00 for a pure triplet), which makes CCSD(T) and B2GP-PLYP-D3(BJ) less sure. Its own record has more doubts.", "ωB97M-V": 12.78, "PBE0-D3(BJ)": 12.43, "r²SCAN-D4": 11.85, "B2GP-PLYP-D3(BJ)": 13.63, "CCSD(T)": 12.75}, {"member": "PdF4", "note": "The double hybrid lies 1.10 eV outside the other functionals' range for this value. Either side may be wrong, as where one determinant describes a species badly. In B2GP-PLYP-D3(BJ), PdF4⁺ at the neutral's structure slid away from the electronic state that it started in.", "ωB97M-V": 13.5, "PBE0-D3(BJ)": 13.07, "r²SCAN-D4": 12.38, "B2GP-PLYP-D3(BJ)": 14.6, "CCSD(T)": 13.67}], "agreement": {"margin": 0.05, "all methods": {"on_each_member's_sign": {"agree": 3, "disagree": 0}, "on_each_pair's_order": {"agree": 3, "disagree": 0}}, "PBE0-D3(BJ) against ωB97M-V": {"on_each_member's_sign": {"agree": 3, "disagree": 0}, "on_each_pair's_order": {"agree": 3, "disagree": 0}, "mean_difference": -0.347, "mean_absolute_difference_as_percent_of_the_mean_size": 2.7, "mean_absolute_difference_in_changes_between_members_as_percent_of_their_mean_size": 10.3}, "r²SCAN-D4 against ωB97M-V": {"on_each_member's_sign": {"agree": 3, "disagree": 0}, "on_each_pair's_order": {"agree": 3, "disagree": 0}, "mean_difference": -0.913, "mean_absolute_difference_as_percent_of_the_mean_size": 7.2, "mean_absolute_difference_in_changes_between_members_as_percent_of_their_mean_size": 26.1}, "B2GP-PLYP-D3(BJ) against ωB97M-V": {"on_each_member's_sign": {"agree": 3, "disagree": 0}, "on_each_pair's_order": {"agree": 3, "disagree": 0}, "mean_difference": 0.553, "mean_absolute_difference_as_percent_of_the_mean_size": 5.9, "mean_absolute_difference_in_changes_between_members_as_percent_of_their_mean_size": 84.2}, "CCSD(T) against ωB97M-V": {"on_each_member's_sign": {"agree": 3, "disagree": 0}, "on_each_pair's_order": {"agree": 3, "disagree": 0}, "mean_difference": 0.01, "mean_absolute_difference_as_percent_of_the_mean_size": 0.8, "mean_absolute_difference_in_changes_between_members_as_percent_of_their_mean_size": 17.0}}}, {"quantity": "the adiabatic ionisation energy, in eV", "methods_and_checks": ["Single points in PySCF, in a triple-zeta basis with diffuse functions (quadruple zeta for CCSD(T)), on ωB97X-D3(BJ) structures, with a shared spin–orbit shift and, unless the value is vertical, zero-point energy. A member may never have been made. Each ion has the lowest form that any start reached. Other isomers weren't searched for, and may lie lower. The check that follows covers only the members that are marked as within it. On 23 measured adiabatic ionisation energies of transition metals' compounds (small oxides, carbonyls, Cp compounds and three monofluorides), ωB97M-V is off by a mean of 0.22 eV (2.9%), which passes the limit of 5% that was set beforehand, as do its trends."], "members": [{"member": "PdF2", "note": "The singlet of PdF2 lies too close to its triplet to be sure of its spin. The doublet of PdF2⁺ lies too close to its quartet to be sure of its spin.", "ωB97M-V": 11.64, "PBE0-D3(BJ)": 11.4, "r²SCAN-D4": 11.05, "B2GP-PLYP-D3(BJ)": 11.42, "CCSD(T)": 11.56}, {"member": "PdF3", "note": "The methods disagree on the spin of PdF3⁺: the triplet is lower in PBE0-D3(BJ) and r²SCAN-D4, by up to 0.51 eV. The relaxed PdF3⁺ is taken as the singlet in every method. In r²SCAN-D4 the adiabatic ionisation energy is above the vertical one, by up to 0.41 eV in electronic energy, which a method's own lowest structures and states couldn't give. These are single points on ωB97X-D3(BJ)'s, so at least one of the two values is poor there.", "ωB97M-V": 12.55, "PBE0-D3(BJ)": 12.52, "r²SCAN-D4": 12.29, "B2GP-PLYP-D3(BJ)": 12.35, "CCSD(T)": 12.33}, {"member": "PdF4", "note": "PdF4⁺ has 1 stretched or broken Pd–F bond (3.00 Å) and 1 new F–F contact at a bonding distance (1.39 Å). So this value isn't comparable with an intact ion's. The methods disagree on the spin of PdF4⁺: the quartet is lower in PBE0-D3(BJ) and r²SCAN-D4, by up to 1.64 eV. The relaxed PdF4⁺ is taken as the doublet in every method. In PBE0-D3(BJ) and r²SCAN-D4 the adiabatic ionisation energy is above the vertical one, by up to 1.63 eV in electronic energy, which a method's own lowest structures and states couldn't give. These are single points on ωB97X-D3(BJ)'s, so at least one of the two values is poor there.", "ωB97M-V": 13.06, "PBE0-D3(BJ)": 13.41, "r²SCAN-D4": 13.96, "B2GP-PLYP-D3(BJ)": 13.59, "CCSD(T)": 13.17}], "agreement": {"margin": 0.05, "all methods": {"on_each_member's_sign": {"agree": 3, "disagree": 0}, "on_each_pair's_order": {"agree": 3, "disagree": 0}}, "PBE0-D3(BJ) against ωB97M-V": {"on_each_member's_sign": {"agree": 3, "disagree": 0}, "on_each_pair's_order": {"agree": 3, "disagree": 0}, "mean_difference": 0.0267, "mean_absolute_difference_as_percent_of_the_mean_size": 1.7, "mean_absolute_difference_in_changes_between_members_as_percent_of_their_mean_size": 41.5}, "r²SCAN-D4 against ωB97M-V": {"on_each_member's_sign": {"agree": 3, "disagree": 0}, "on_each_pair's_order": {"agree": 3, "disagree": 0}, "mean_difference": 0.0167, "mean_absolute_difference_as_percent_of_the_mean_size": 4.7, "mean_absolute_difference_in_changes_between_members_as_percent_of_their_mean_size": 104.9}, "B2GP-PLYP-D3(BJ) against ωB97M-V": {"on_each_member's_sign": {"agree": 3, "disagree": 0}, "on_each_pair's_order": {"agree": 3, "disagree": 0}, "mean_difference": 0.0367, "mean_absolute_difference_as_percent_of_the_mean_size": 2.6, "mean_absolute_difference_in_changes_between_members_as_percent_of_their_mean_size": 52.8}, "CCSD(T) against ωB97M-V": {"on_each_member's_sign": {"agree": 3, "disagree": 0}, "on_each_pair's_order": {"agree": 3, "disagree": 0}, "mean_difference": -0.0633, "mean_absolute_difference_as_percent_of_the_mean_size": 1.1, "mean_absolute_difference_in_changes_between_members_as_percent_of_their_mean_size": 23.2}}}, {"quantity": "the adiabatic electron affinity, in eV", "methods_and_checks": ["Single points in PySCF, in a triple-zeta basis with diffuse functions (quadruple zeta for CCSD(T)), on ωB97X-D3(BJ) structures, with a shared spin–orbit shift and, unless the value is vertical, zero-point energy. A member may never have been made. Each ion has the lowest form that any start reached. Other isomers weren't searched for, and may lie lower. The check that follows covers only the members that are marked as within it. On 36 measured adiabatic electron affinities of transition metals' compounds (mostly oxides and carbonyls, with only two halides), ωB97M-V is off by a mean of 0.20 eV (9.8%), which passes the limit of 12% that was set beforehand, as do its trends."], "members": [{"member": "PdF2", "note": "The singlet of PdF2 lies too close to its triplet to be sure of its spin.", "ωB97M-V": 3.52, "PBE0-D3(BJ)": 3.3, "r²SCAN-D4": 3.11, "B2GP-PLYP-D3(BJ)": 3.58, "CCSD(T)": 3.52}, {"member": "PdF3", "ωB97M-V": 4.78, "PBE0-D3(BJ)": 4.47, "r²SCAN-D4": 4.14, "B2GP-PLYP-D3(BJ)": 4.69, "CCSD(T)": 4.77}, {"member": "PdF4", "ωB97M-V": 6.29, "PBE0-D3(BJ)": 5.91, "r²SCAN-D4": 5.48, "B2GP-PLYP-D3(BJ)": 6.03, "CCSD(T)": 6.3}], "agreement": {"margin": 0.05, "all methods": {"on_each_member's_sign": {"agree": 3, "disagree": 0}, "on_each_pair's_order": {"agree": 3, "disagree": 0}}, "PBE0-D3(BJ) against ωB97M-V": {"on_each_member's_sign": {"agree": 3, "disagree": 0}, "on_each_pair's_order": {"agree": 3, "disagree": 0}, "mean_difference": -0.303, "mean_absolute_difference_as_percent_of_the_mean_size": 6.2, "mean_absolute_difference_in_changes_between_members_as_percent_of_their_mean_size": 5.8}, "r²SCAN-D4 against ωB97M-V": {"on_each_member's_sign": {"agree": 3, "disagree": 0}, "on_each_pair's_order": {"agree": 3, "disagree": 0}, "mean_difference": -0.62, "mean_absolute_difference_as_percent_of_the_mean_size": 12.7, "mean_absolute_difference_in_changes_between_members_as_percent_of_their_mean_size": 14.4}, "B2GP-PLYP-D3(BJ) against ωB97M-V": {"on_each_member's_sign": {"agree": 3, "disagree": 0}, "on_each_pair's_order": {"agree": 3, "disagree": 0}, "mean_difference": -0.0967, "mean_absolute_difference_as_percent_of_the_mean_size": 2.8, "mean_absolute_difference_in_changes_between_members_as_percent_of_their_mean_size": 11.6}, "CCSD(T) against ωB97M-V": {"on_each_member's_sign": {"agree": 3, "disagree": 0}, "on_each_pair's_order": {"agree": 3, "disagree": 0}, "mean_difference": 0.0, "mean_absolute_difference_as_percent_of_the_mean_size": 0.1, "mean_absolute_difference_in_changes_between_members_as_percent_of_their_mean_size": 0.7}}}, {"quantity": "the peak of the total cross section for ionisation by electrons, in Å²", "methods_and_checks": ["The binary-encounter-Bethe (BEB) model, on PySCF's Hartree–Fock orbitals with its threshold moved to DFT's ionisation energy, or on G₀W₀'s levels from ωB97X-D3(BJ). Both have core potentials beyond Ne. On 1 measured peak cross section of a transition metal's compound, BEB on Hartree–Fock's levels is off by 0.30 Å² (2.0%), but that is too few to judge."], "members": [{"member": "PdF2", "note": "The singlet of PdF2 lies too close to its triplet to be sure of its spin.", "BEB on Hartree–Fock's levels": 6.13, "BEB on G₀W₀'s levels": 7.77}, {"member": "PdF3", "BEB on Hartree–Fock's levels": 6.81, "BEB on G₀W₀'s levels": 8.68}, {"member": "PdF4", "BEB on Hartree–Fock's levels": 7.24, "BEB on G₀W₀'s levels": 9.53}], "agreement": {"BEB on G₀W₀'s levels against BEB on Hartree–Fock's levels": {"on_each_member's_sign": {"agree": 3, "disagree": 0}, "on_each_pair's_order": {"agree": 3, "disagree": 0}, "mean_difference": 1.93, "mean_absolute_difference_as_percent_of_the_mean_size": 28.7, "mean_absolute_difference_in_changes_between_members_as_percent_of_their_mean_size": 58.6}}}, {"quantity": "the mean static electronic polarisability, in Å³", "methods_and_checks": ["ωB97M-V without its VV10 term, in PySCF, with all electrons in x2c-TZVPPall and diffuse functions. The polarisability is the electronic part alone, from the dipole in small static fields. The check that follows covers only the members that are marked as within it. On 16 measured polarisabilities (of hydrides, halides, three metallocenes and OsO4), ωB97M-V is off by a mean of 0.31 Å³ (3.6%), which passes the limit of 6% that was set beforehand, as do its trends."], "members": [{"member": "PdF2", "note": "The singlet of PdF2 lies too close to its triplet to be sure of its spin.", "ωB97M-V": 4.67}, {"member": "PdF3", "ωB97M-V": 5.66}, {"member": "PdF4", "ωB97M-V": 7.88}]}]}